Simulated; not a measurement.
{"formula": "Cs2ZnSn3Se8", "space_group": "P2_12_12_1", "property": "relaxed structure and ground state", "method": {"name": "r²SCAN", "program": "dft", "spin_orbit_shift_from": {"band gap": "r²SCAN+SOC", "formation energy": "r²SCAN+SOC"}, "in_general": "The crystal is relaxed with density functional theory in a plane-wave PAW code, using r²SCAN, a meta-GGA functional, with spin. DFT starts from a learned potential's guess (PET-MAD or PET-OMat) where that lies near the starting structure, and from the starting structure too where the guess goes far. A few collinear magnetic orders are tried wherever a moment survives, and the relaxation keeps the starting symmetry unless such an order lowers it. All this is at 0 K, for perfectly ordered crystals, without zero-point energy, spin–orbit coupling, a Hubbard U or long-range dispersion forces."}, "structure": {"cell": {"a": 7.913, "b": 13.044, "c": 18.622}, "sites": [["Cs", "4a", 0.2162, 0.1907, 0.1579], ["Cs", "4a", 0.2517, 0.1289, 0.5534], ["Zn", "4a", 0.0141, 1.003, 0.3464], ["Sn", "4a", 0.005, 0.4862, 0.6496], ["Sn", "4a", 0.2215, 0.4349, 0.9853], ["Sn", "4a", 0.2418, 0.4503, 0.319], ["Se", "4a", 0.004, 0.1133, 0.9577], ["Se", "4a", 0.0064, 0.1147, 0.7443], ["Se", "4a", 0.0334, 0.9003, 0.2342], ["Se", "4a", 0.0382, 0.8837, 0.4495], ["Se", "4a", 0.2311, 0.6195, 0.1546], ["Se", "4a", 0.2264, 0.3608, 0.857], ["Se", "4a", 0.2365, 0.6248, 0.9476], ["Se", "4a", 0.2504, 0.1278, 0.3519]], "relaxed_in": "r²SCAN", "starting_structure": "a measured one from the Crystallography Open Database", "before_relaxation": {"space_group": "P2_12_12_1", "cell": {"a": 7.815, "b": 12.653, "c": 18.375}, "sites": [["Cs", "4a", 0.2308, 0.1818, 0.1561], ["Cs", "4a", 0.2489, 0.1285, 0.5534], ["Zn", "4a", 0.015, 0.9987, 0.3469], ["Sn", "4a", 0.0018, 0.4866, 0.6508], ["Sn", "4a", 0.2285, 0.4298, 0.9851], ["Sn", "4a", 0.2385, 0.4483, 0.3186], ["Se", "4a", 0.0099, 0.1189, 0.9552], ["Se", "4a", 0.0125, 0.1146, 0.7405], ["Se", "4a", 0.0327, 0.8893, 0.2356], ["Se", "4a", 0.0377, 0.8777, 0.4527], ["Se", "4a", 0.2321, 0.62, 0.1561], ["Se", "4a", 0.2399, 0.357, 0.8555], ["Se", "4a", 0.2422, 0.6245, 0.9492], ["Se", "4a", 0.2482, 0.1313, 0.3517]]}}, "values": {"volume_Å3_per_atom": 34.32, "density_g_per_cm3": 4.56, "formation_energy_eV_per_atom": -0.81, "cohesive_energy_eV_per_atom": 3.16, "band_gap_eV": 1.67, "least_direct_gap_eV": 1.67, "formation_energy_with_spin_orbit_eV_per_atom": -0.807, "band_gap_with_spin_orbit_eV": 1.61, "magnetic_order": "none"}, "measured": ["Measured at an unlisted temperature: a = 7.815 Å, b = 12.653 Å and c = 18.375 Å (Morris et al., Chemistry of Materials, 2013; COD 4001812). The relaxed volume is 5.8% larger. In the measured cell, the relaxed fractional coordinates put every atom within 0.17 Å of its measured place. One Cs atom's nearest Cs in the measured crystal lies at 4.36 Å, and in the relaxed one those two lie 4.61 Å apart. Either the calculation or the measurement may be at fault, since published coordinates are often much less sure than the cell."], "notes_on_the_results": {"notes": ["Relaxed Cs₂ZnSn₃Se₈: space group P2_12_12_1, 56 atoms in the primitive cell, 34.32 Å³ per atom, 4.56 g/cm³", "Neighbours: Cs1 has 10 Se at 3.71 to 4.45 Å and 2 Zn at 4.46 and 4.57 Å [1 more Se at 4.82 Å]. Cs2 has 9 Se at 3.75 to 4.11 Å. Zn has 4 Se (1 at 2.46, 2 at 2.48 and 1 at 2.49 Å) [ZnSe₄ tetrahedron, angles 101 to 117°]. Sn1, Sn2 and Sn3 have 4 Se at 2.48 to 2.60 Å [SnSe₄ tetrahedron, angles 96 to 117°]. Se1 and Se7 have 2 Sn at 2.55 to 2.60 Å (84 to 98° apart) and 3 Cs at 3.77 to 4.21 Å. Se2 and Se6 have 2 Sn at 2.55 to 2.59 Å (84 to 96° apart) and 2 Cs at 3.88 to 4.10 Å. Se3 and Se4 have 1 Sn at 2.48 Å, 1 Zn at 2.48 to 2.49 Å (Sn–Se–Zn 98°) and 3 Cs at 3.79 to 4.45 Å. Se5 has 1 Zn at 2.46 Å, 1 Sn at 2.50 Å (Zn–Se–Sn 108°) and 1 Cs at 3.79 Å. Se8 has 1 Zn at 2.48 Å, 1 Sn at 2.50 Å (Zn–Se–Sn 102°) and 2 Cs at 3.71 and 3.75 Å. The shortest Sn–Sn distance is 3.45 Å and Zn–Sn 3.75 Å.", "DFT ends in this structure both from the starting structure and from a learned potential's guess.", "Formation energy: −0.810 eV per atom, from bcc Cs (space group Im-3m), hcp Zn (space group P6_3/mmc), grey Sn (space group Fd-3m) and trigonal Se (space group P3_121).", "Magnetism: no moments survive from a start with parallel spins.", "Band gap (r²SCAN): 1.67 eV, direct, at Γ.", "Band gap in r²SCAN, with spin–orbit coupling: 1.61 eV, against 1.67 eV without it. With it the gap is direct, or nearly so.", "In r²SCAN the coupling raises the formation energy by 0.003 eV per atom, to −0.807."]}, "run_times": {"this_calculation": ["The learned potential PET-MAD, first guess at the structure, which DFT may not use (56 atoms): 26 s on 4 vCPUs (AMD EPYC).", "r²SCAN single point, 3 runs (56 atoms): from 41 s to 66 s (both of those: 6 k-points, spin-polarised) on 16 vCPUs, summing to 2.7 min.", "r²SCAN single point (56 atoms, 4 k-points): 50 s on 4 vCPUs (Intel Xeon).", "r²SCAN relaxation, 2 runs (56 atoms): 47 s (4 k-points, 8 steps) and 60 s (6 k-points, 7 steps) on 16 vCPUs.", "r²SCAN single point with band energies, 3 runs (56 atoms, 6 k-points): from 42 s (bands at 9 k-points) to 82 s (bands at 27 k-points) on 16 vCPUs, summing to 3.2 min.", "r²SCAN+SOC single point with band energies (56 atoms, 4 k-points, bands at 12 k-points): 5.9 min on 16 vCPUs (Intel Xeon).", "Together these used 3.7 vCPU-hours."]}}